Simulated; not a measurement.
{"formula": "In2TeSe2", "space_group": "I4_1md", "property": "band gap", "method": {"name": "HSE06, without phonons or spin–orbit coupling, but for the values that name the coupling", "program": "dft", "known_error": "In our tests on 150 semiconductors to which it gave 1 to 4 eV, HSE06 missed the measured gap by 0.3 eV on average, and was up to about 1 eV too narrow in ionic ones."}, "notes": ["The change that spin–orbit coupling makes to the gap is from HSE06 made self-consistent with it.", "In our tests on 16 gaps under 4 eV, HSE06 with the coupling was 0.2 eV narrower than measured on average, and it can be 1 eV narrower in an ionic crystal."], "structure": {"cell": {"a": 7.698, "c": 11.449}, "sites": [["In", "8b", 0, 0.23, 0], ["Te", "4a", 0, 0, 0.5946], ["Se", "8b", 0, 0.2457, 0.2263]], "relaxed_in": "r²SCAN+rVV10", "starting_structure": "a calculated one, made by putting other elements into a structure from the Materials Project or the Crystallography Open Database and relaxing it with the learned potential PET-OMat"}, "values": {"band_gap_eV": 2.2, "gap_type": "direct", "valence_top_at": "Γ", "conduction_bottom_at": "Γ", "least_direct_gap_eV": 2.2, "band_gap_with_spin_orbit_eV": 2.02, "least_direct_gap_with_spin_orbit_eV": 2.02}, "ground_state": {"method": "r²SCAN+rVV10", "program": "dft", "energy_above_hull_meV_per_atom": 7, "band_gap_eV": 1.76, "band_gap_with_spin_orbit_eV": 1.61, "magnetic_order": "none"}, "run_times": {"this_property": ["HSE06 single point with band energies (10 atoms, 3×3×3 k-mesh, bands at 1 k-point): 24 s on 16 vCPUs (AMD EPYC).", "HSE06 single point (10 atoms, 16 k-points): 19 s on 16 vCPUs (AMD EPYC).", "HSE06+SOC single point (10 atoms, 16 k-points): 3.2 min on 16 vCPUs (Intel Xeon).", "Together these used 62 vCPU-minutes."]}}